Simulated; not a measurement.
{"formula": "C10H4N2S2", "space_group": "P-1", "property": "refractive index and optical absorption", "method": {"name": "r²SCAN+rVV10 by independent particles, moved to HSE06's gap, without excitons, local fields, phonons or spin–orbit coupling", "program": "dft", "known_error": "In our tests on three crystals of molecules or rare-gas atoms the refractive index was 6 to 9% too high, partly because their relaxed cells are denser than the measured ones."}, "notes": ["Local fields, which are strong in a molecule or a molecular ion, would lower the index most along its bonds, and can halve the birefringence.", "The onsets rest on HSE06's gap, which is too narrow in such crystals, and leave out excitons, which lower a real edge and so take back much of that error, or reverse it. In our two tests, that gap lay 0.3 and 0.4 eV above the measured edge of absorption."], "caution": "Some of these results are doubtful; see the notes after them.", "values": {"refractive_index_at_long_wavelengths": 2.11, "electronic_permittivity": 4.45, "refractive_index_at_589_nm": 2.37, "refractive_index_at_589_nm_by_polarisation": {"at 25° from a": 1.59, "at 36° from c": 2.06, "at 34° from b": 3.16}, "birefringence_at_long_wavelengths": 1.074, "birefringence_at_589_nm": 1.579, "abbe_number": null, "onset_of_direct_absorption_at_1_per_μm_eV": 2.77, "onset_above_band_gap_eV": 0.4, "onset_of_direct_absorption_at_10_per_μm_eV": 2.78, "direct_absorption_at_589_nm_per_μm": 0, "efficiency_of_an_ideal_solar_cell_0.5_μm_thick_by_direct_absorption_percent": 5.9}, "structure": {"cell": {"a": 3.738, "b": 7.371, "c": 8.069, "alpha": 87.48, "beta": 84.72, "gamma": 82.84}, "sites": [["C", "2i", 0.0163, 0.4379, 0.4329], ["C", "2i", 0.0196, 0.6825, 0.8259], ["C", "2i", 0.0931, 0.5294, 0.7263], ["C", "2i", 0.1467, 0.1668, 0.2577], ["C", "2i", 0.2598, 0.9917, 0.1977], ["H", "2i", 0.0872, 0.6875, 0.9529], ["H", "2i", 0.2264, 0.3985, 0.7681], ["N", "2i", 0.3566, 0.8453, 0.1517], ["S", "2i", 0.2099, 0.2149, 0.4598]], "relaxed_in": "r²SCAN+rVV10", "starting_structure": "a measured one from the Crystallography Open Database"}, "ground_state": {"method": "r²SCAN+rVV10", "program": "dft", "energy_above_hull_meV_per_atom": 333, "magnetic_order": "none"}, "notes_on_the_results": {"notes": ["Every transition is moved up by 0.58 eV, which makes the least direct gap 2.77 eV, as in HSE06. The band gap in HSE06 is 2.37 eV, and without phonons nothing is absorbed between the two.", "The transition across r²SCAN+rVV10's least direct gap, at Γ, is allowed: its Kane energy 2|p|²/m is 1.61 eV, as a mean over polarisations.", "Some polarisation reaches 1 per μm at 2.77 eV, and at 4.17 eV all of them do, a spread of 1.41 eV. The first polarisation lies at 36° from b and the last at 37° from b, 41° apart. In between, the strongest absorption falls back to 0.00 per μm, at 3.83 eV.", "Up to 10 eV, the mean ε₂, smoothed by 0.1 eV, has 5 peaks, of which the lowest in energy and the most prominent are 8.6 at 3.3 eV, 2.6 at 4.5 eV, 3.3 at 5.7 eV and 6.6 at 8.0 eV.", "The mean index rises by 0.4144 from 656 to 486 nm, for an Abbe number of 3.3, which doesn't count, since with phonons the crystal would absorb some of that light across its indirect gap.", "Sunlight (AM1.5G) offers 7.9 mA/cm² above the band gap of 2.37 eV, of which a film 500 nm thick on a mirror, with no reflection at its front, absorbs 3.1 by direct transitions. With only the radiative loss of a perfect absorber with that gap, a film's efficiency would be 5.9%. With so indirect a gap a real film also absorbs with a phonon's help, as silicon does, and could be far more efficient.", "The remaining notes are on the crystal's structure and ground state.", "In our tests on crystals of molecules, so narrow a gap in r²SCAN+rVV10 was typically 25 to 40% narrower than HSE06's, which may itself be too narrow."]}, "run_times": {"this_property": ["HSE06 single point with band energies (18 atoms, 54 k-points, bands at 6 k-points): 16 s on 16 vCPUs (AMD EPYC).", "r²SCAN+rVV10 single point with independent-particle optics (18 atoms, 84 k-points, 42-point k-mesh for the optics, 83 bands, k·p interpolation between the k-points): 13 s on 16 vCPUs (Intel Xeon).", "r²SCAN+rVV10 single point with independent-particle optics (18 atoms, 84 k-points, 1 k-point for the optics, 26 empty bands): 11 s on 16 vCPUs (AMD EPYC).", "Together these used 11 vCPU-minutes."]}}